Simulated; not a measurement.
{"material": "amorphous SiO₂/largely crystalline HfO₂ with an oxide layer of 50% C and 50% Y", "family": "dipole layers between amorphous silica and largely crystalline hafnia", "design": {"dopant": "Y", "codopant": "C", "share": 50}, "added_cations_1e14_per_cm2": {"C": 3.63, "Y": 3.63}, "method": "Learned potentials made this structure. NEP89 quenched the two films, and PET-MAD relaxed them, and then, with every mass set to 25 u, melted the middle of the stack at 5000 K, held it at 3200 K for 4.5 ps, cooled it to 1400 K in 9 ps and then to 100 K, and relaxed it. r²SCAN at 500 eV (PAW, Γ point, dipole correction) then relaxed it for up to 12 steps, towards 0.12 eV/Å. Atoms tagged 0 stayed where the potentials put them, and those tagged 2 moved as one body. The undoped stacks' and crystalline oxides' values were calculated beforehand in the DFT code, with the same PAW files. A threshold shift is the vacuum step of a blank, which is the same stack with a layer of HfO₂, less this stack's. In trials with C alone, no chain of bonds joined the silica to the hafnia in 12 of 16 cells. The shift of such a cell is that of two separate faces with the oxide between them, and not of a bonded gate stack. About half of the carbon was free CO₂.", "check_against_measurements": "This method missed its check: for six elements, differences between mean shifts were 0.32 V off, where 0.25 was allowed and predicting no change gives 0.44. That supports a large change's direction, and not its size. The other quantities are unchecked. No measured shift was compared for C. Measured with Y alone, in other stacks: −0.14 V for 0.1 nm of its oxide, and −0.22 V for 0.7 nm (Zheng et al., IEEE Transactions on Electron Devices, 2022).", "limits": "There is no silicon channel, gate metal or fixed charge, and the layer was put at the interface by hand. The potentials have no explicit long-range electrostatics. PET-MAD's energies favour large dipoles more than r²SCAN's do, so it probably exaggerates differences between layers. The slab's free faces can set its gap. The melt's height is fixed by an assumed volume for each oxide, which the added thickness mostly repeats.", "note": "This is one small glass. Its step scatters from glass to glass by 0.6 to 1.2 V, depending on the layer, so only the mean of many is a prediction. A state's shares are as the DFT code divides it among the atoms, and another division would give other shares.", "zero_of_the_shifts": "The blank only adds HfO₂ to HfO₂, which should shift nothing, yet its vacuum step lies 0.26 ± 0.05 V from that of the stack with no layer, for an unknown cause. So the zero of these shifts is unsure by about that much, and those from the blank were mostly more negative than the measured ones.", "threshold_shift_of_all_cells_V": {"mean": -0.481, "standard_error": 0.088, "cells": 124, "mean_from_the_stack_with_no_layer": -0.215}, "r2SCAN": {"vacuum_step_hafnia_less_silica_eV": -1.827, "slab_gap_eV": 2.88, "highest_filled_state_shares": {"O": 0.93, "Si": 0.07, "Hf": 0.0, "Y": 0.0, "C": 0.0}, "lowest_empty_state_shares": {"O": 0.4, "Si": 0.0, "Hf": 0.59, "Y": 0.0, "C": 0.0}, "threshold_shift_V": 0.412, "largest_force_left_eV_per_angstrom": 0.093, "dopants": {"C": {"effective_coordination_number": 2.22, "oxygen_bond_angstrom": 1.19, "share_of_its_oxygens_on_Si": 0.11, "share_of_its_oxygens_on_Hf": 0.11}, "Y": {"effective_coordination_number": 5.2, "oxygen_bond_angstrom": 2.257, "share_of_its_oxygens_on_Si": 0.14, "share_of_its_oxygens_on_Hf": 0.67}}, "Si_O_Si_bridges": 46, "oxygens_on_one_Si": 4, "O_O_bonds": 0}, "structure_from_the_learned_potentials": {"cell_angstrom": [10.5, 10.5, 30.0], "elements": "O O O O O Si Si O Si Si Si O Si Si O O O Si O Si Si O O Si Si Si O O O O O Si O O O O O O O O Si O O O Si O O O O O O O O Si O O O Si Si O Si Si Si O Si O Si O O O O O Hf O O O Hf O Hf O O O O O O O Hf O O O Hf Hf O O O O Hf O O O O O O Hf Hf O Hf O Hf O O Hf O O Hf Hf O O Hf O Hf O Hf O Hf O Hf O O Hf O Hf O O Hf O O O O O O O Hf Hf O O O Y C O O O C Y O O O Y O O C C O O Y O", "tags": "1010110000001111001011010011000100110011101000010101110010110100101101102112222212121122122122212121111111122221112221122112111222121212212112111111111111111111111111", "positions_angstrom": [[9.914, 7.563, 10.874], [6.463, 9.793, 5.366], [8.494, 6.124, 12.453], [7.145, 3.904, 5.746], [7.501, 3.129, 11.006], [9.339, 0.849, 9.138], [5.062, 9.721, 6.204], [4.737, 3.018, 6.29], [2.286, 0.317, 6.283], [1.471, 7.931, 7.552], [6.609, 5.971, 8.639], [3.157, 4.156, 8.02], [2.206, 5.622, 12.08], [9.757, 6.039, 11.43], [1.245, 8.143, 9.129], [2.973, 4.608, 13.058], [5.326, 6.929, 8.264], [5.747, 4.28, 6.481], [2.688, 7.153, 12.497], [3.699, 2.698, 7.479], [0.347, 8.765, 10.309], [6.096, 4.918, 12.571], [3.79, 0.089, 5.647], [6.379, 4.176, 11.032], [8.681, 3.822, 6.314], [6.807, 9.943, 8.633], [9.948, 10.049, 9.926], [4.088, 8.653, 10.906], [4.597, 8.189, 6.094], [6.177, 4.528, 8.032], [0.676, 4.201, 8.658], [4.008, 2.415, 10.184], [8.748, 3.639, 7.934], [8.982, 10.395, 5.426], [0.569, 5.598, 12.284], [6.656, 5.651, 10.228], [1.889, 9.407, 6.995], [8.011, 6.479, 7.918], [9.817, 2.23, 9.836], [7.702, 0.718, 9.112], [2.142, 4.246, 9.318], [4.516, 2.015, 8.698], [4.854, 3.643, 10.772], [9.978, 0.842, 7.643], [9.97, 1.032, 6.027], [5.452, 10.163, 7.743], [8.366, 7.775, 5.604], [2.448, 2.86, 10.126], [2.732, 6.909, 7.3], [1.439, 9.225, 11.428], [0.962, 0.732, 5.419], [3.361, 9.817, 13.076], [3.999, 1.114, 11.134], [2.844, 8.666, 11.972], [9.45, 2.54, 5.667], [2.49, 1.681, 7.157], [6.246, 7.626, 12.115], [7.912, 9.303, 5.944], [5.654, 8.847, 11.269], [6.512, 9.058, 9.945], [9.066, 6.73, 6.658], [6.926, 6.311, 12.704], [4.341, 6.862, 6.955], [4.889, 5.607, 6.05], [4.386, 0.545, 12.554], [9.337, 5.275, 5.976], [9.711, 3.742, 9.241], [5.75, 10.104, 12.353], [0.046, 7.358, 6.988], [2.383, 5.422, 10.435], [9.438, 4.963, 10.279], [7.828, 9.237, 7.578], [9.639, 9.396, 23.094], [4.524, 5.885, 20.986], [9.674, 2.467, 21.036], [0.252, 0.646, 22.815], [6.97, 7.646, 24.185], [5.819, 2.396, 24.625], [4.38, 2.394, 23.105], [3.011, 9.388, 24.567], [5.469, 0.716, 19.536], [0.567, 5.896, 24.63], [9.884, 0.377, 13.423], [5.82, 5.899, 24.625], [3.85, 2.851, 16.333], [6.489, 4.741, 15.457], [6.971, 4.147, 24.19], [3.01, 5.891, 24.578], [3.234, 1.194, 18.428], [0.252, 4.144, 22.818], [9.636, 2.396, 23.097], [2.097, 7.869, 20.615], [2.974, 0.644, 22.62], [5.5, 4.144, 22.809], [3.011, 2.387, 24.584], [9.129, 4.374, 18.646], [9.638, 5.896, 23.093], [4.152, 2.606, 21.002], [0.567, 2.394, 24.634], [1.75, 1.951, 20.583], [6.918, 2.672, 20.752], [3.378, 7.739, 19.107], [6.93, 5.451, 20.096], [5.464, 4.032, 20.186], [0.212, 5.801, 18.915], [8.477, 0.768, 19.169], [8.774, 7.717, 20.35], [5.501, 7.642, 22.799], [4.382, 5.892, 23.104], [2.977, 7.632, 22.619], [8.258, 2.4, 24.562], [5.275, 7.554, 20.056], [0.333, 7.752, 19.675], [3.693, 4.221, 19.013], [1.719, 7.642, 24.204], [1.718, 4.141, 24.21], [8.227, 4.146, 22.606], [1.612, 5.758, 20.518], [5.012, 1.771, 17.735], [8.227, 0.65, 22.605], [6.968, 0.647, 24.188], [9.47, 5.81, 20.956], [3.398, 0.636, 20.32], [8.258, 9.397, 24.555], [2.326, 3.825, 20.511], [4.02, 8.532, 15.966], [7.212, 0.508, 20.491], [2.975, 4.134, 22.626], [0.568, 9.394, 24.632], [4.384, 9.392, 23.096], [1.029, 3.568, 15.652], [1.72, 0.642, 24.206], [0.367, 10.441, 17.601], [0.255, 7.647, 22.81], [8.51, 3.956, 20.496], [5.82, 9.396, 24.618], [8.259, 5.9, 24.557], [4.274, 9.194, 20.987], [8.229, 7.644, 22.603], [5.528, 6.873, 18.118], [1.177, 3.869, 18.743], [5.498, 0.646, 22.803], [2.62, 4.152, 17.324], [3.707, 7.078, 17.166], [3.764, 5.396, 16.084], [8.278, 5.991, 15.814], [9.43, 9.506, 21.028], [5.284, 9.88, 14.972], [0.214, 9.493, 16.94], [9.404, 2.851, 15.087], [4.652, 1.481, 13.813], [6.057, 3.484, 18.318], [10.455, 3.214, 15.366], [0.034, 0.68, 20.021], [1.797, 9.833, 20.37], [7.95, 9.862, 14.203], [8.825, 6.93, 18.516], [4.48, 3.92, 14.426], [6.95, 8.71, 20.228], [5.858, 0.578, 16.491], [8.914, 10.382, 13.8], [7.224, 5.753, 15.196], [1.75, 6.103, 17.527], [0.07, 8.58, 16.256], [7.334, 5.41, 17.825], [6.773, 6.662, 14.328]]}, "structure_after_r2SCAN": {"cell_angstrom": [10.5, 10.5, 30.0], "elements": "O O O O O Si Si O Si Si Si O Si Si O O O Si O Si Si O O Si Si Si O O O O O Si O O O O O O O O Si O O O Si O O O O O O O O Si O O O Si Si O Si Si Si O Si O Si O O O O O Hf O O O Hf O Hf O O O O O O O Hf O O O Hf Hf O O O O Hf O O O O O O Hf Hf O Hf O Hf O O Hf O O Hf Hf O O Hf O Hf O Hf O Hf O Hf O O Hf O Hf O O Hf O O O O O O O Hf Hf O O O Y C O O O C Y O O O Y O O C C O O Y O", "tags": "1010110000001111001011010011000100110011101000010101110010110100101101102112222212121122122122212121111111122221112221122112111222121212212112111111111111111111111111", "positions_angstrom": [[9.915, 7.554, 10.867], [6.463, 9.793, 5.366], [8.491, 6.123, 12.439], [7.145, 3.904, 5.746], [7.488, 3.105, 10.96], [9.338, 0.846, 9.138], [5.062, 9.721, 6.204], [4.737, 3.018, 6.29], [2.286, 0.317, 6.283], [1.471, 7.931, 7.552], [6.609, 5.971, 8.639], [3.157, 4.156, 8.02], [2.206, 5.607, 12.072], [9.761, 6.03, 11.424], [1.249, 8.142, 9.128], [2.986, 4.586, 13.028], [5.326, 6.929, 8.264], [5.747, 4.28, 6.481], [2.684, 7.139, 12.488], [3.699, 2.698, 7.479], [0.341, 8.758, 10.302], [6.11, 4.89, 12.544], [3.79, 0.089, 5.647], [6.375, 4.153, 11.006], [8.681, 3.822, 6.314], [6.807, 9.943, 8.633], [9.94, 10.039, 9.918], [4.077, 8.637, 10.888], [4.597, 8.189, 6.094], [6.177, 4.528, 8.032], [0.676, 4.201, 8.658], [3.996, 2.405, 10.18], [8.748, 3.639, 7.934], [8.982, 10.395, 5.426], [0.57, 5.585, 12.277], [6.647, 5.641, 10.223], [1.889, 9.407, 6.995], [8.011, 6.479, 7.918], [9.827, 2.224, 9.835], [7.7, 0.717, 9.11], [2.14, 4.243, 9.314], [4.516, 2.015, 8.698], [4.842, 3.626, 10.779], [9.978, 0.842, 7.643], [9.97, 1.032, 6.027], [5.452, 10.163, 7.743], [8.366, 7.775, 5.604], [2.44, 2.855, 10.12], [2.732, 6.909, 7.3], [1.43, 9.216, 11.424], [0.962, 0.732, 5.419], [3.354, 9.8, 13.056], [3.986, 1.086, 11.103], [2.833, 8.647, 11.957], [9.45, 2.54, 5.667], [2.49, 1.681, 7.157], [6.223, 7.601, 12.102], [7.912, 9.303, 5.944], [5.643, 8.822, 11.25], [6.513, 9.044, 9.936], [9.066, 6.73, 6.658], [6.923, 6.293, 12.684], [4.341, 6.862, 6.955], [4.889, 5.607, 6.05], [4.378, 0.525, 12.523], [9.337, 5.275, 5.976], [9.71, 3.734, 9.241], [5.742, 10.078, 12.332], [0.046, 7.358, 6.988], [2.385, 5.42, 10.425], [9.433, 4.96, 10.271], [7.828, 9.237, 7.578], [9.894, 9.284, 22.974], [4.754, 5.774, 20.866], [9.922, 2.369, 20.916], [0.507, 0.534, 22.694], [7.226, 7.533, 24.064], [6.074, 2.284, 24.504], [4.635, 2.282, 22.984], [3.266, 9.275, 24.446], [5.707, 0.624, 19.401], [0.822, 5.784, 24.51], [9.683, -0.069, 13.684], [6.075, 5.787, 24.504], [3.987, 2.756, 16.252], [6.613, 4.657, 15.403], [7.227, 4.034, 24.07], [3.265, 5.778, 24.458], [3.43, 1.033, 18.323], [0.508, 4.032, 22.697], [9.892, 2.284, 22.976], [2.306, 7.74, 20.521], [3.229, 0.532, 22.499], [5.755, 4.032, 22.688], [3.266, 2.274, 24.463], [9.328, 4.251, 18.512], [9.893, 5.784, 22.972], [4.394, 2.49, 20.884], [0.823, 2.281, 24.514], [1.994, 1.834, 20.486], [7.151, 2.562, 20.63], [3.596, 7.628, 19.023], [7.151, 5.33, 19.978], [5.687, 3.914, 20.062], [0.407, 5.696, 18.822], [8.717, 0.659, 19.054], [9.004, 7.616, 20.228], [5.756, 7.53, 22.678], [4.638, 5.78, 22.983], [3.232, 7.52, 22.498], [8.514, 2.287, 24.442], [5.502, 7.44, 19.931], [0.551, 7.649, 19.563], [3.888, 4.084, 18.907], [1.975, 7.529, 24.083], [1.973, 4.029, 24.09], [8.482, 4.034, 22.485], [1.834, 5.654, 20.43], [5.183, 1.682, 17.618], [8.482, 0.538, 22.484], [7.223, 0.534, 24.067], [9.704, 5.694, 20.826], [3.646, 0.511, 20.207], [8.514, 9.284, 24.434], [2.539, 3.714, 20.422], [4.081, 8.464, 15.921], [7.448, 0.392, 20.364], [3.23, 4.021, 22.506], [0.824, 9.281, 24.511], [4.639, 9.28, 22.976], [1.057, 3.572, 15.677], [1.975, 0.53, 24.085], [0.638, 10.27, 17.543], [0.51, 7.534, 22.689], [8.735, 3.838, 20.371], [6.075, 9.284, 24.497], [8.514, 5.788, 24.436], [4.545, 9.092, 20.87], [8.485, 7.532, 22.482], [5.728, 6.756, 17.997], [1.362, 3.765, 18.678], [5.753, 0.534, 22.682], [2.784, 4.056, 17.239], [3.882, 6.968, 17.085], [3.907, 5.298, 15.983], [8.38, 5.965, 15.679], [9.66, 9.401, 20.914], [5.294, 9.807, 14.895], [0.49, 9.358, 16.831], [9.428, 2.88, 15.077], [4.655, 1.476, 13.762], [6.263, 3.38, 18.198], [10.477, 3.232, 15.381], [0.288, 0.569, 19.923], [2.036, 9.709, 20.292], [7.719, 9.453, 14.438], [9.044, 6.815, 18.403], [4.562, 3.866, 14.321], [7.183, 8.602, 20.084], [6.009, 0.514, 16.352], [8.702, 9.953, 14.051], [7.294, 5.7, 15.127], [1.949, 6.011, 17.468], [0.348, 8.484, 16.092], [7.537, 5.298, 17.706], [6.754, 6.614, 14.308]]}, "run_times": ["melt and quench of 2 cells with the learned potential PET-MAD, 64 runs (166 atoms): 2,106 to 6,745 s each on 4 vCPUs (AMD EPYC, Intel Xeon).", "r²SCAN relaxation, 125 runs (166 atoms): 161 to 999 s each on 16 vCPUs (AMD EPYC, Intel Xeon).", "HSE06 single point, 4 runs (166 atoms): 435 to 1,223 s each on 16 vCPUs (AMD EPYC, Intel Xeon)."]}